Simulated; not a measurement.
{"formula": "Cs4YAc3O8", "space_group": "R-3m", "property": "refractive index and optical absorption", "method": {"name": "r²SCAN by independent particles, moved to HSE06's gap, without excitons, local fields, phonons or spin–orbit coupling", "program": "dft", "known_error": "In our tests on 54 crystals with direct gaps over 1.2 eV, it missed the refractive index measured below the gap by 3% on average, while Abbe numbers were about a quarter too high, and absorption near the edge was often only half the measured."}, "notes": ["The onsets share the error of HSE06's gap. In our tests on 150 semiconductors to which it gave 1 to 4 eV, HSE06 missed the measured gap by 0.3 eV on average, and was up to about 1 eV too narrow in ionic ones.", "The remaining notes are on the crystal's structure and ground state.", "The gap in r²SCAN is typically 20 to 30% too narrow, by our tests.", "With spin–orbit coupling a gap in r²SCAN is usually too narrow, so it needn't be nearer the real one than the gap without."], "caution": "Some of these results are doubtful; see the notes after them.", "structure": {"cell": {"a": 7.614, "c": 20.787}, "sites": [["Cs", "3a", 0, 0, 0], ["Cs", "9e", 0.5, 0, 0], ["Y", "3b", 0, 0, 0.5], ["Ac", "9d", 0.5, 0, 0.5], ["O", "6c", 0, 0, 0.2255], ["O", "18h", 0.1567, 0.8433, 0.5569]], "relaxed_in": "r²SCAN", "starting_structure": "a calculated one from the Alexandria database"}, "values": {"refractive_index_at_long_wavelengths": 1.89, "electronic_permittivity": 3.59, "refractive_index_at_589_nm": 1.93, "refractive_index_at_589_nm_by_polarisation": {"across c": 1.95, "along c": 1.9}, "birefringence_at_long_wavelengths": 0.045, "birefringence_at_589_nm": 0.049, "abbe_number": 35, "onset_of_direct_absorption_at_1_per_μm_eV": 4.03, "onset_above_band_gap_eV": 0.49, "onset_of_direct_absorption_at_10_per_μm_eV": 5.42, "direct_absorption_at_589_nm_per_μm": 0, "efficiency_of_an_ideal_solar_cell_0.5_μm_thick_by_direct_absorption_percent": 0.2}, "ground_state": {"method": "r²SCAN", "program": "dft", "energy_above_hull_meV_per_atom": 27, "magnetic_order": "none"}, "notes_on_the_results": {"notes": ["Every transition is moved up by 0.92 eV, which makes the least direct gap 3.54 eV, as in HSE06. That is also its band gap. The calculated cell is nearly 4 copies of a smaller one, whose bands it folds together, so the least direct gap here may be an indirect gap of that smaller cell.", "The transition across r²SCAN's least direct gap, at Γ in this cell's folded zone, is weak: its Kane energy 2|p|²/m is 0.01 eV, as a mean over polarisations (0.02 across c and 0.00 along c). Several states lie at each end, and the Kane energy is summed over those at one end. The first transition at that point whose mean Kane energy is 1 eV or more lies 1.49 eV higher.", "Direct absorption that is under 1 per μm, but can still matter in a thick piece, begins at the least direct gap of 3.54 eV.", "Some polarisation reaches 1 per μm at 3.96 eV, and at 4.20 eV all of them do, a spread of 0.25 eV. By axis, it is first reached at 3.96 eV across c and 4.20 eV along c.", "Up to 11 eV, the mean ε₂, smoothed by 0.1 eV, has a peak of 4.5 at 8.1 eV.", "Spin–orbit coupling, which is left out, narrows the band gap by 0.29 eV, and may move the onsets by as much."]}, "run_times": {"this_property": ["HSE06 single point with band energies (16 atoms, 3×3×3 k-mesh, bands at 3 k-points): 18 s on 32 vCPUs (AMD EPYC).", "r²SCAN single point with independent-particle optics, 2 runs (16 atoms, 4×4×4 k-mesh): 54 s (1 k-point for the optics, 72 empty bands) and 21 min (107 empty bands, k·p interpolation between the k-points) on 4 vCPUs (Intel Xeon).", "Together these used 99 vCPU-minutes."]}}